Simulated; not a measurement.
{"material": "rutile TiO₂ with 1 Hf for Ti in 8 formula units, as a (110) film clamped to the lattice of SnO₂", "wanted": "its permittivity, soft modes and gap, as a capacitor's dielectric", "series": ["rutile TiO₂ with 1 M for Ti in 8 formula units, as a (110) film clamped to the lattice of SnO₂: M changes", "rutile TiO₂ with 1 Hf for Ti in 8 formula units, as a (110) film clamped to the lattice of an electrode: the electrode changes", "rutile TiO₂ with 1 Hf for Ti in 8 formula units, as a (hkl) film clamped to the lattice of SnO₂: the film's plane changes"], "method": "Plane-wave PAW DFT in VASP 6.6.1 (a patched build, r10), at 0 K and without spin, in a neutral periodic cell, Ti₇HfO₁₆. It has a cutoff of 600 eV, mostly the GW potentials, a correction for Pulay stress, and 16 k-points, moved a quarter of a step off Γ. The learned potential PET-MAD searched for distortions from 33 shaken starts, and PBEsol relaxed its lowest 3 minima and went on from the lowest. Each functional relaxed the atoms and the lattice itself, and went on downhill wherever a vibration at Γ was unstable, alone or with a strain, whose stiffness was taken from the learned potential. So only distortions with this cell's period were tried. The film is a bulk cell with no surfaces, which can stretch and shear out of its plane. Its strain is counted from the stress-free cell's lattice in the same functional, with the shear that its dopants' order gives it, and is positive in tension. The electrode gives only its lattice, which is relaxed in that functional without spin. The misfit is between the two crystals' lattices, each averaged to its ideal phase's symmetry. Force constants are by central differences: along all 69 directions in PBEsol, and along the soft and polar ones (16 in r²SCAN+rVV10 and 22 in the LDA) in the others, with PBEsol's between the rest. Optical permittivities and Born charges are by perturbation theory, which VASP doesn't have for meta-GGAs. So each permittivity that is labelled r²SCAN+rVV10 has that functional's structure and forces, but PBEsol's optical part and Born charges on that structure. For fields of 1 MV/cm, the atoms are relaxed at fixed strain under the field's forces on their zero-field Born charges, with the symmetry that the field leaves. Gaps are on a finer mesh through Γ. A hybrid's is for the r²SCAN+rVV10 structure, as PBEsol's gap there plus the hybrid's change from it on a coarse mesh. The dielectric-dependent hybrid is PBE0 with its share of exact exchange set to 1 over PBEsol's mean optical permittivity there.", "definitions": "Permittivities are relative and at fixed strain, for one domain with classical ions at 0 K, and have no part from moving walls, hopping defects or carriers. a, b and c are the conventional axes of the ideal rutile structure, as this cell deforms them. Where it shears them, values along a, b and c are along the three perpendicular directions that lie nearest to them. A mean is a third of the trace. A numerical range is for every force constant being 0.1 eV/Å² stiffer or softer, and a permittivity is given as over a value where a direction that carries a dipole is too flat to resolve. The permittivity between two fields is the change in electric displacement over the change in field, each applied to the relaxed cell. An axis's soft mode is the lowest transverse vibration that gives at least a tenth of the ions' permittivity along it, or else the one that gives most. Where several give about a tenth, a slight change in the forces can change which that is. Even with no strain, a film's plane can split equal vibrations, and so their share. A negative frequency is an imaginary one. A polar distortion is one that allows a polarisation which the ions on their ideal sites wouldn't, and may be only a dopant's off-centring. Shifts are from the nearest ideal sites, less the anions' mean shift. Their polarisation has no part from the electrons, and includes that of the atoms that move around a dopant or vacancy, which isn't ferroelectricity. Space groups hold within 0.012 Å, and coordinations are Hoppe's effective ones. A cell's framework is the bonds of the cations on Ti's sites, up to 1.3 times each one's mean length. The cell counts as its phase while it keeps most of the ideal framework's bonds, gains few others, and keeps roughly its shape, so it may be tilted, distorted, or rebuilt around a dopant.", "known_errors": ["Against measurements, where the first method is judged by marks that were set beforehand. In these checks alone, a cell with any polar distortion counts as having a 1/ε of 0, since none of the measured crystals is ferroelectric.", "1/ε of rutile, anatase, SnO₂ and GeO₂ at room temperature, in r²SCAN+rVV10, PBEsol and the LDA: 7 values are off by a mean 27%, 31% and 21%, or with signs −23%, −31% and −19% (mark 20%). That misses.", "1/ε of rutile, titanates and BaZrO₃ under 50 K, in r²SCAN+rVV10, PBEsol and the LDA: 6 values are off by a mean 32%, 49% and 31%, or with signs −27%, −49% and −2.7% (mark 20%). That misses.", "1/ε between undoped oxides or their axes, in r²SCAN+rVV10, PBEsol and the LDA: 20 changes are off by 23%, 24% and 26% of their mean size (mark 50%); the sign is right in 20, 20 and 20 of 20 (mark 80%). That passes. Scored again afterwards, with each polar cell's own permittivity: 20 changes are off by 24%, 26% and 26% of their mean size; the sign is right in 20, 19 and 20 of 20.", "1/ε with doping or alloying, in rutile, perovskites and MgO, where Al in rutile has only a sign, in r²SCAN+rVV10, PBEsol and the LDA: 7 changes are off by 132%, 122% and 136% of their mean size (mark 50%); the sign is right in 8, 5 and 7 of 10 (mark 80%). That misses. Scored again afterwards, with each polar cell's own permittivity: 7 changes are off by 62%, 72% and 63% of their mean size; the sign is right in 8, 6 and 7 of 10.", "Anatase's soft mode under strain, with no measurement on strained rutile, in r²SCAN+rVV10, PBEsol and the LDA: 3 changes are off by 113%, 121% and 62% of their mean size (mark 50%); the sign is right in 3, 3 and 3 of 3 (mark 100%). That misses.", "SrTiO₃'s permittivity between ±1 MV/cm at room temperature, from a fit that is probably extrapolated, and which of two directions in rutile a field lowers more, in r²SCAN+rVV10, PBEsol and the LDA: 1 value is off by 39%, 54% and 17%, or with signs 39%, 54% and 17% (mark 30%); the sign is right in 1, 1 and 1 of 1 (mark 100%). That misses.", "Undoped oxides' soft modes at room temperature, in r²SCAN+rVV10, PBEsol and the LDA: 11 values are off by a mean 17%, 27% and 15%, or with signs −14%, −27% and −9% (mark 15%). That misses.", "Lattice constants from rutile to RuO₂, IrO₂ and SnO₂, in r²SCAN+rVV10, PBEsol and the LDA: 6 changes are off by 10%, 17% and 16% of their mean size (mark 20%); the sign is right in 6, 6 and 6 of 6 (mark 100%). That passes.", "Undoped oxides' lattice constants at room temperature, in r²SCAN+rVV10, PBEsol and the LDA: 12 values are off by a mean 0.2%, 0.3% and 1.2%, or with signs −0.2%, −0.3% and −1.2% (mark 0.5%). That passes.", "Undoped oxides' optical permittivity, which for the first method is PBEsol's on its structure, in r²SCAN+rVV10, PBEsol and the LDA: 7 values are off by a mean 15%, 16% and 15%, or with signs 15%, 16% and 15% (mark 10%). That misses.", "Undoped oxides' gaps, mostly optical ones, in HSE06, the dielectric-dependent hybrid, r²SCAN+rVV10, PBEsol and the LDA: 18 values are off by a mean 8%, 6%, 29%, 42% and 40%, or with signs −2.6%, 3.0%, −29%, −42% and −40% (mark 10%); 11 changes are off by 38%, 20%, 38%, 48% and 43% of their mean size (mark 50%); the sign is right in 10, 11, 10, 9 and 10 of 11 (mark 80%). That passes.", "Undoped rutile TiO₂ is much too soft here. Its permittivity in r²SCAN+rVV10 is about 270 along a and 440 along c, against a measured 90 and 167 at room temperature, and 115 and 251 at 4 K (Samara and Peercy). So it probably turns polar too readily with strain or dopants. In PBEsol even the stress-free crystal distorts, by its vibration at (½, ½, ¼), which the real one doesn't.", "A ferroelectric cell's permittivity is that of one frozen domain. So a dopant or strain that makes it more polar can lower it here, and yet raise it at room temperature, by bringing the Curie point nearer. No such permittivity has a check against measurements.", "A finer k-mesh moved a soft mode's force constant by up to 0.1 eV/Å² in rutile, anatase and SrTiO₃, which is about 3% of a permittivity of 100, and 30% of one of 1,000. Equivalent axes can differ by as much. Four cases were repeated whole on finer meshes, which moved their gaps by under 1%.", "In the first 63 repeats in Quantum ESPRESSO, with other potentials, PBEsol's 1/ε differed by a median 3%. Soft crystals differed more: KTaO₃'s permittivity was about 330 here and 2,500 there, and BaO's 109 and 75.", "A doped cell is one arrangement, and not an average over them. So the arrangement, and the cell's shape, can decide the sign of a change, and of a trend with the share.", "The learned potential slightly favours polar forms. Of the first 135 cells that were searched again from another seed, two ended lower, by 1 and 4 meV per formula unit. "], "doubts": ["Some of these results are doubtful; see the notes after them."], "static_permittivity_normal_to_the_film": {"r²SCAN+rVV10": 108, "PBEsol": 69.6, "LDA": 90.1}, "static_permittivity_along_a_b_c": {"r²SCAN+rVV10": [81.4, 81.4, 158], "PBEsol": [59.0, 67.8, 229], "LDA": [78.4, 78.4, 214]}, "mean_static_permittivity": {"r²SCAN+rVV10": 107, "PBEsol": 119, "LDA": 124}, "principal_static_permittivities": {"r²SCAN+rVV10": [55.0, 108, 158], "PBEsol": [55.8, 70.1, 230], "LDA": [65.6, 90.1, 215]}, "optical_permittivity_along_a_b_c": {"PBEsol on the r²SCAN+rVV10 structure": [6.4, 6.4, 7.12], "PBEsol": [6.28, 6.29, 6.98], "LDA": [6.52, 6.52, 7.15]}, "normal to the film": {"static_permittivity's_numerical_range": {"r²SCAN+rVV10": [95.4, 134], "PBEsol": [67.6, 71.9], "LDA": [79.5, 118]}, "permittivity_between_fields_of_±1_MV_per_cm": {"r²SCAN+rVV10": 83.0, "PBEsol": 87.7, "LDA": 73.2}, "polarisation_gained_in_each_field_uC_per_cm2": {"r²SCAN+rVV10": [7.26, 7.26], "PBEsol": [5.77, 9.58], "LDA": [6.39, 6.39]}, "energy_stored_in_each_field_J_per_cm3": {"r²SCAN+rVV10": [3.32, 3.32], "PBEsol": [2.84, 2.8], "LDA": [2.97, 2.97]}}, "soft_mode_along_a_b_c_per_cm": {"r²SCAN+rVV10": [41, 41, 96], "PBEsol": [180, 159, 63], "LDA": [36, 36, 90]}, "its_share_of_the_ions'_permittivity": {"r²SCAN+rVV10": [0.26, 0.26, 0.27], "PBEsol": [0.26, 0.16, 0.26], "LDA": [0.2, 0.2, 0.66]}, "the_cell's_lowest_and_highest_optical_vibration_per_cm": {"PBEsol": [62, 808]}, "gap_eV": {"r²SCAN+rVV10": 2.57, "PBEsol": 2.26, "LDA": 2.22, "HSE06": 3.79, "dielectric-dependent hybrid": 3.61}, "dielectric-dependent_hybrid's_share_of_exact_exchange": 0.151, "space_group": {"r²SCAN+rVV10": "Cm, with a polar distortion", "PBEsol": "P1, with a polar distortion", "LDA": "Cm, with a polar distortion"}, "a_b_c_A": {"r²SCAN+rVV10": [4.611, 4.611, 3.201], "PBEsol": [4.621, 4.619, 3.211], "LDA": [4.572, 4.572, 3.192]}, "angles_deg": {"r²SCAN+rVV10": [90.0, 90.0, 94.0], "PBEsol": [90.0, 90.0, 94.5], "LDA": [90.0, 90.0, 94.3]}, "volume_per_formula_unit_A3": {"r²SCAN+rVV10": 33.95, "PBEsol": 34.17, "LDA": 33.27}, "mean_polar_shift_of_Ti_along_a_b_c_A": {"r²SCAN+rVV10": [0.022, -0.022, 0.128], "PBEsol": [0.029, -0.019, 0.145], "LDA": [0.017, -0.017, 0.163]}, "polarisation_of_the_ions'_shifts_by_formal_charges_uC_per_cm2": {"r²SCAN+rVV10": 21.6, "PBEsol": 24.3, "LDA": 28.4}, "as_a_film": {"normal_along_a_b_c": [0.71, 0.71, 0.0], "electrode's_a_c_A": {"r²SCAN+rVV10": [4.747, 3.201], "PBEsol": [4.769, 3.211], "LDA": [4.724, 3.192]}, "strain_of_a_c_that_sets_the_plane_percent": {"r²SCAN+rVV10": [2.74, 7.18], "PBEsol": [2.98, 7.89], "LDA": [3.01, 8.0]}, "mean_stress_in_the_plane_GPa": {"r²SCAN+rVV10": 14.4, "PBEsol": 13.9, "LDA": 15.9}, "energy_over_the_stress-free_cell_meV_per_formula_unit": {"r²SCAN+rVV10": 197.4, "PBEsol": 211.1, "LDA": 236.4}}, "what_explains_them_in_r²SCAN+rVV10": {"by_element": {"Ti": {"mean_bond_A": 1.938, "shortest_bond_A": 1.753, "coordination": 4.9, "largest_shift_A": 0.38, "mean_PBEsol_born_charge_along_a_b_c_e": [5.64, 5.64, 6.28]}, "Hf": {"mean_bond_A": 2.099, "shortest_bond_A": 2.084, "coordination": 6.0, "largest_shift_A": 0.07, "mean_PBEsol_born_charge_along_a_b_c_e": [5.9, 5.9, 7.24]}, "O": {"largest_shift_A": 0.21, "mean_PBEsol_born_charge_along_a_b_c_e": [-2.84, -2.84, -3.2]}}, "framework's_bonds": {"ideal": 48, "lost": 1, "new": 0}, "valence_edge": {"over_the_mean_potential_at_the_oxygen_cores_eV": 122.59, "elements'_shares": {"O": 1.0}}, "conduction_edge": {"over_the_mean_potential_at_the_oxygen_cores_eV": 125.15, "elements'_shares": {"Ti": 0.92, "O": 0.06}}}, "changes": {"from": "rutile TiO₂ with 1 Hf for Ti in 8 formula units, as a (110) film at 0% biaxial strain", "1000 over the static permittivity normal to the film": {"r²SCAN+rVV10": 3.8, "PBEsol": 10.3, "LDA": 3.9, "methods_agree_on_the_sign": "yes"}, "1000 over the mean static permittivity": {"r²SCAN+rVV10": 4.3, "PBEsol": 4.3, "LDA": 2.7, "methods_agree_on_the_sign": "yes"}, "the permittivity between fields of ±1 MV/cm normal to the film": {"r²SCAN+rVV10": -57.0, "PBEsol": -67.3, "LDA": -50.8, "methods_agree_on_the_sign": "yes"}, "the gap, in eV": {"r²SCAN+rVV10": 0.23, "PBEsol": 0.27, "LDA": 0.28, "HSE06": 0.25, "dielectric-dependent hybrid": 0.38, "methods_agree_on_the_sign": "yes"}}, "r²SCAN+rVV10_structure": {"cell_A": [[4.448, 4.448, 0.0], [4.769, -4.769, 0.0], [-4.608, 0.16, -6.402]], "fractional_positions": {"Ti": "0.3805 0.8397 0.7610; 0.8745 0.4112 0.7490; 0.2349 0.2157 0.4699; 0.6270 0.1541 0.2539; 0.9870 0.0118 0.9740; 0.7415 0.7754 0.4829; 0.4803 0.4437 0.9606", "Hf": "0.1273 0.6160 0.2546", "O": "0.3685 0.1740 0.7370; 0.3835 0.5769 0.7670; 0.0594 0.7426 0.5184; 0.4591 0.7426 0.5184; 0.1209 0.3008 0.2418; 0.1343 0.9323 0.2685; 0.1934 0.4907 0.9897; 0.8742 0.0646 0.7484; 0.8885 0.6895 0.7770; 0.5556 0.2689 0.5020; 0.9464 0.2689 0.5020; 0.6196 0.4288 0.2393; 0.3093 0.0042 0.0061; 0.6968 0.0042 0.0061; 0.6414 0.8528 0.2828; 0.7963 0.4907 0.9897"}}, "notes_on_the_results": {"doubts": ["The functionals end in different space groups, which adds to their differences.", "The dopants have one of several orientations to the film, the same at every strain. In the stress-free cell, PBEsol's permittivity is 243 normal to this plane, and 169 to 243 over the planes that are equivalent without dopants or distortions.", "In PBEsol a field of 1 MV/cm seems to switch the cell to another polarisation or form, which may even lie slightly lower, so the permittivity between the fields includes that jump, and may not be reversible.", "In r²SCAN+rVV10, PBEsol and the LDA the cell is polar, so its permittivity may be a frozen ferroelectric's, and far from that at room temperature."]}, "run_times": ["a search with the learned potential PET-MAD, 3 runs (12 to 24 atoms): 35 to 122 s each on 16 vCPUs (AMD EPYC).", "PBEsol relaxation in VASP, 7 runs (12 to 24 atoms): 155 to 598 s each on 16 vCPUs (AMD EPYC, Intel Xeon).", "PBEsol forces on displaced atoms in VASP, 16 runs (24 atoms): 589 to 1,814 s each on 16 vCPUs (AMD EPYC, Intel Xeon).", "r²SCAN+rVV10 relaxation in VASP, 3 runs (12 to 24 atoms): 706 to 1,600 s each on 16 vCPUs (AMD EPYC).", "PBEsol permittivity and Born charges by perturbation theory in VASP, 3 runs (24 atoms): 991 to 1,171 s each on 16 vCPUs (AMD EPYC).", "r²SCAN+rVV10 forces on displaced atoms in VASP, 11 runs (24 atoms): 422 to 974 s each on 16 vCPUs (AMD EPYC, Intel Xeon).", "r²SCAN+rVV10 relaxation under constant forces in VASP, 2 runs (24 atoms): 1,231 to 1,485 s each on 16 vCPUs (AMD EPYC, Intel Xeon).", "r²SCAN+rVV10 levels on a fine mesh in VASP (24 atoms): 704 s on 16 vCPUs (AMD EPYC).", "PBEsol relaxation under constant forces in VASP, 2 runs (24 atoms): 371 to 739 s each on 16 vCPUs (AMD EPYC, Intel Xeon).", "PBEsol levels on a fine mesh in VASP, 3 runs (24 atoms): 166 to 256 s each on 16 vCPUs (AMD EPYC, Intel Xeon).", "LDA relaxation in VASP, 3 runs (12 to 24 atoms): 314 to 656 s each on 16 vCPUs (AMD EPYC, Intel Xeon).", "LDA forces on displaced atoms in VASP, 5 runs (24 atoms): 563 to 1,081 s each on 16 vCPUs (AMD EPYC).", "LDA permittivity and Born charges by perturbation theory in VASP (24 atoms): 1,385 s on 16 vCPUs (AMD EPYC).", "LDA relaxation under constant forces in VASP (24 atoms): 350 s on 16 vCPUs (Intel Xeon).", "LDA levels on a fine mesh in VASP (24 atoms): 272 s on 16 vCPUs (AMD EPYC).", "HSE06 single point in VASP, 2 runs (24 atoms): 842 to 901 s each on 32 vCPUs (AMD EPYC).", "dielectric-dependent hybrid single point in VASP (24 atoms): 829 s on 32 vCPUs (AMD EPYC)."]}